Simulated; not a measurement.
{"formula": "NaTlGa2Cl8", "space_group": "R-3", "property": "effective masses", "method": {"name": "r²SCAN+rVV10 without spin–orbit coupling or phonons, as the bare bands' conductivity masses, averaged over each edge's carriers at 300 K", "program": "The DFT code and BoltzTraP2 26.3.1"}, "notes": ["A carrier's mass is the harmonic mean over directions.", "The distance to the next band is the least at one k-point, among the states within 0.1 eV of the edge.", "Spin–orbit coupling on its heavy atoms can change the masses markedly.", "Coordinates of k are in the reciprocal axes of the conventional cell.", "The remaining notes are on the crystal's structure and ground state.", "Without spin–orbit coupling, the gap in r²SCAN+rVV10 of a halide of Tl or Pb is typically about 10% too narrow.", "With spin–orbit coupling a gap in r²SCAN+rVV10 is usually too narrow, so it needn't be nearer the real one than the gap without."], "caution": "Some of these results are doubtful; see the notes after them.", "structure": {"cell": {"a": 6.339, "c": 26.901}, "sites": [["Na", "3a", 0, 0, 0], ["Tl", "3b", 0, 0, 0.5], ["Ga", "6c", 0, 0, 0.2474], ["Cl", "6c", 0, 0, 0.1664], ["Cl", "18f", -0.0065, 0.3536, 0.9394]], "relaxed_in": "r²SCAN+rVV10", "starting_structure": "a calculated one from the Alexandria database"}, "values": {"electron_mass_mₑ": 1.1, "electron_masses_by_direction_mₑ": {"in the ab plane": 0.86, "along c": 3.4}, "electron_density_of_states_mass_mₑ": 1.5, "effective_density_of_conduction_states_at_300_K_per_cm3": 4.5e+19, "conduction_bottom_at": "Γ", "distance_to_the_next_conduction_band_eV": 0.28, "hole_mass_mₑ": 10, "hole_masses_by_direction_mₑ": {"in the ab plane": 12, "along c": 7.8}, "hole_density_of_states_mass_mₑ": 16, "effective_density_of_valence_states_at_300_K_per_cm3": 1.7e+21, "valence_top_at": "zone-boundary point k = (0.5, 0, 0.5)", "distance_to_the_next_valence_band_eV": 0.0}, "ground_state": {"method": "r²SCAN+rVV10", "program": "dft", "energy_above_hull_meV_per_atom": 0, "magnetic_order": "none"}, "notes_on_the_results": {"notes": ["With spin–orbit coupling the conduction bottom is at the zone-boundary point k = (0, 0, 1.5), so the electrons' masses may differ from these."], "on_the_method": {"known_error": "We have no test on bands as narrow as its holes', whose masses depend strongly on the functional, and whose real carriers often hop as small polarons."}}, "run_times": {"this_property": ["r²SCAN+rVV10 single point with band energies, 5 runs (12 atoms, 32 k-points): from 6 s (bands at 269 k-points) to 19 s (bands at 320 k-points) on 16 vCPUs, summing to 46 s.", "BoltzTraP2, band interpolation and Boltzmann transport (12 atoms, 11 bands, 524 irreducible k-points): 6 s on 4 vCPUs (Intel Xeon).", "Together these used 13 vCPU-minutes."]}}